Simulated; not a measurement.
{"fragment": "SiH3SiHSiH3", "formula": "Si3H7", "covered_by": "Ni*, 9 in the cell, or 7.8 a nm²", "face": "NiSi(111)", "about": "Part of a network of reactions for the thermal atomic layer deposition of NiSi on itself. The slab was cut from the crystal at rev-vdW-DF2's lattice (a = 5.156, b = 3.364, c = 5.600 Å), and is 8.2 Å thick, with its lowest 57% of atoms held and Ni and Si outermost. In rev-vdW-DF2 it had the lowest surface energy, by only 1 to 3%, of 39 endings of 9 low-index faces that aren't polar, each in its smallest cell, at chemical potentials midway between those of the film's equilibria with its two neighbouring solids. In rev-vdW-DF2's tests of this slab with Cl, CO and an adatom, a finer k-mesh than the energies' moved an energy of adsorption by up to 0.01 eV (0.8%), a wider cell (where the site was the same) by 0.009 eV (0.7%), and more held layers by 0.03 eV (2.3%), where the percentages are of those energies' mean size.", "method": "Plane-wave PAW DFT in our DFT code. rev-vdW-DF2 made the structures and vibrations, from starts that learned potentials proposed, and r²SCAN+rVV10, optB88-vdW and RPBE are single points on those structures. optB88-vdW is close kin to rev-vdW-DF2, so their agreement shows little. RPBE has no dispersion, so it binds large fragments too weakly, to the slab and to each other. A star marks what is adsorbed. Energies are electronic, with no zero-point energy unless they say so. PET-MAD ran with D3 dispersion. The slab is Ni42Si48, with its lowest 51 atoms held, in a cell of 1.16 nm² by 25 Å, with a dipole correction. Its k-mesh is 2×2 shifted for structures and 3×3 shifted for energies, which are extrapolated from a Gaussian smearing of 0.2 eV. Each energy had a search for lower electronic states. rev-vdW-DF2's also tested for a magnet, and the other methods have spin only where it found one. But r²SCAN+rVV10, which favours magnets, was tried with spin on this layer in any case. In a bond or a structure the slab's atoms are marked (s) and the layer's (l), and z is from the slab's highest atom under the layer alone. Atoms count as bonded within 1.22 times the sum of their covalent radii plus 0.1 Å, and hollows of different stacking aren't told apart. Wavenumbers are with the slab held still, so by the reduced mass the stretch of a bond to one of its atoms is too low, by up to about half where that atom is much the lighter. The layer is held still too, so the stretch of a heavy atom's bond to one of its light atoms can be several times too low. The layer serves as the surface. Its atoms stay near their places in the lowest arrangement found in which all touch the slab, and none of the slab's moves by over about 1.8 Å. Each energy is taken against that layer alone. Whatever the equation names is added to the whole layer. Whether such a layer would form, or last at a process's temperature, isn't tested here.", "the_layer_alone_in_rev-vdW-DF2": {"copies_by_their_bonds": {"Ni to 1 Ni and 3 Si": 6, "Ni to 2 Ni and 3 Si": 3}, "contacts_of_bonding_length_between_copies": {"Ni–Ni": 9}}, "known_errors": ["Against 9 binding energies of H, O and small molecules on Ru, Rh and Ir, derived from measurements, the mean absolute error was 0.33 eV (29% of the mean size) in rev-vdW-DF2, 0.49 (43%) in r²SCAN+rVV10, 0.33 (29%) in optB88-vdW and 0.29 (25%) in RPBE. In rev-vdW-DF2, all of them were too strong. RPBE's error is mostly that of NH₃ and two alkanes, which it binds too weakly or not at all. In rev-vdW-DF2, 7 differences between them of over 0.2 eV (0.61 on average) were 25% off, and 100% had the right sign. So rev-vdW-DF2 missed our pass mark (0.2 eV and 25%, with differences under 50% off and 85% right in sign). Trends between faces are barely tested. No measured case had a halogen, a precursor or a large ligand, or was on Mo or a compound.", "That check is of clean faces. Among spectators only two values were checked, water's binding among O on Ru and CO's barrier to burning among O on Rh (with 0.44 of a layer, against the measured 0.5), and the mean absolute error was 0.18 eV (20% of the mean size) in rev-vdW-DF2, 0.33 (37%) in r²SCAN+rVV10, 0.18 (21%) in optB88-vdW and 0.27 (30%) in RPBE. These are too few for a pass.", "A lower arrangement may exist. A fragment that is no step's reactant has seldom had such a start.", "Of 161 random states and tops on covered faces, a search twice as long from another seed found one lower by over 0.1 eV for 29 (18%), by 1.12 eV at most, and only a higher one for 25. It found one for 1 of the 2 that had none.", "In 14 random cases with no spin in the narrower cells, VASP's r²SCAN+rVV10 gave the saddles' heights over their two ends within 0.008 eV of this program's on average (1.0% of their mean size), and 0.04 eV at worst."], "search": "The learned potential PET-MAD relaxed 112 starts, and then 64 changes to the lowest. Another learned potential relaxed the lowest again, with more starts. DFT relaxed 6 of the proposed structures.", "reaction": "3 SiH4(g) → SiH3SiHSiH3* + 2.5 H2(g)", "its_energy_eV": {"covered": {"rev-vdW-DF2": -3.4, "r²SCAN+rVV10": -3.93, "optB88-vdW": -3.02, "RPBE": -1.95, "range": "1.98 eV, 64% of their mean size (0.91 eV without RPBE)", "signs": "agree"}, "clean": {"rev-vdW-DF2": -1.17, "r²SCAN+rVV10": -1.23, "optB88-vdW": -1.2, "RPBE": -0.31}}, "rise_from_the_clean_face_eV": {"rev-vdW-DF2": -2.23, "r²SCAN+rVV10": -2.7, "optB88-vdW": -1.82, "RPBE": -1.64, "range": "1.06 eV, 51% of their mean size (0.88 eV without RPBE)", "signs": "agree"}, "in_rev-vdW-DF2": {"bonded": "Si to 1 Ni; H to 1 Ni (×3); Si to 3 Ni; Si to 2 Ni; H to 2 Ni", "bonded_on_the_clean_face": "Si to 1 Si", "bonds_to_the_slab_Å": {"Si1–Ni(l)": [2.31], "H4–Ni(l)": [1.54], "Si5–Ni(s)": [2.32], "Si5–Ni(l)": [2.35, 2.83], "H6–Ni(l)": [1.6], "Si7–Ni(l)": [2.33, 2.4], "H9–Ni(l)": [1.68, 1.7], "H10–Ni(l)": [1.77]}, "own_bonds_Å": {"Si1–H2": 1.5, "Si1–H3": 1.5, "Si1–H4": 1.82, "Si1–Si5": 2.43, "Si5–H6": 1.74, "Si5–Si7": 2.36, "Si7–H8": 1.49, "Si7–H9": 1.78, "Si7–H10": 1.59}, "bader_charge_e": 0.09, "bader_charges_e": {"Si1": 1.7, "Si5": 0.57, "Si7": 1.45}, "work_function_eV": {"the_layer_alone": 4.85, "with_it": 4.91}, "wavenumbers_cm-1": "78 127 145 171 196 225 256 296 363 383 394 424 428 567 600 663 710 771 775 853 870 935 1031 1243 1463 1661 1710 2078 2098 2152", "structure_Å": "Si1 0.00 0.00 2.61; H2 0.87 0.08 3.83; H3 -1.38 -0.36 3.08; H4 0.37 -1.73 2.21; Si5 -0.24 2.29 1.85; H6 -1.73 2.94 2.50; Si7 1.63 3.57 2.50; H8 2.32 3.35 3.80; H9 3.09 3.59 1.49; H10 1.53 5.14 2.32; Ni(l) 0.82 -1.21 0.83; Ni(s) -0.28 2.50 -0.46; Ni(l) 2.23 2.56 0.49; Ni(l) -2.17 3.36 1.01; Ni(l) 2.52 5.06 0.85"}, "doubts": ["Some of these results are doubtful; see the notes after them."], "notes_on_the_results": {"doubts": ["In rev-vdW-DF2 2 of 6 starts of SiH3SiHSiH3* didn't stay as they were. The lowest of those became SiH2SiHSiH2* + 2 H*, 0.55 eV below the given state, which may be short-lived."]}, "run_times": ["a search for a fragment's layers with the learned potential PET-MAD (117 atoms): 2,787 s on 16 vCPUs (AMD EPYC).", "anneals by molecular dynamics, and relaxations with a learned potential, and not DFT (99 atoms): 106 s on one shared H100.", "relaxations with a learned potential, and not DFT, 2 runs (99 to 109 atoms): 1 to 29 s each on one shared H100.", "rev-vdW-DF2 relaxation of a slab in our DFT code, 11 runs (99 to 109 atoms): 80 to 500 s each on 16 vCPUs (AMD EPYC, Intel Xeon).", "rev-vdW-DF2 single point on a slab in our DFT code, with a search for lower electronic states, 3 runs (99 to 109 atoms): 52 to 694 s each on 16 vCPUs (AMD EPYC, Intel Xeon).", "a search for a fragment's poses with the learned potential PET-MAD (109 atoms): 666 s on 16 vCPUs (AMD EPYC).", "r²SCAN+rVV10 single point on a slab in our DFT code, with a search for lower electronic states, 3 runs (99 to 109 atoms): 136 to 349 s each on 16 vCPUs (AMD EPYC).", "optB88-vdW single point on a slab in our DFT code, with a search for lower electronic states, 2 runs (99 to 109 atoms): 61 to 64 s each on 16 vCPUs (AMD EPYC, Intel Xeon).", "RPBE single point on a slab in our DFT code, with a search for lower electronic states, 2 runs (99 to 109 atoms): 71 to 111 s each on 16 vCPUs (AMD EPYC, Intel Xeon).", "rev-vdW-DF2 force constants of an adsorbate by finite differences in our DFT code, 2 runs (109 atoms): 389 to 1,061 s each on 16 vCPUs (AMD EPYC, Intel Xeon).", "r²SCAN+rVV10 single point on a slab in our DFT code, with a search for lower electronic states (109 atoms): 549 s on 32 vCPUs (Intel Xeon)."]}